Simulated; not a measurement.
{"formula": "Ag3OsF8", "space_group": "P2", "property": "refractive index and optical absorption", "method": {"name": "r²SCAN+rVV10 by independent particles, moved to HSE06's gap, without excitons, local fields, phonons or spin–orbit coupling", "program": "dft", "known_error": "In our test on PbTe, whose gap spin–orbit coupling nearly closes, this method falsely made it a solar cell of 28% efficiency."}, "notes": ["Spin–orbit coupling, which is left out, may change the gap and this spectrum.", "The onsets share the error of HSE06's gap. In our one test on a magnet of a 4d or 5d metal HSE06's gap was about 2 eV wider than the measured one, and in 44 magnetic insulators of 3d metals it missed by 0.7 eV on average.", "The remaining notes are on the crystal's structure and ground state.", "The ground state's two gaps alone don't show whether spin–orbit coupling has inverted the bands.", "Without a U, the gap in r²SCAN+rVV10 of a compound with moments on an open d shell can be several times too narrow.", "With spin–orbit coupling a gap in r²SCAN+rVV10 is usually too narrow, unless the bands are inverted, so it needn't be nearer the real one than the gap without.", "The magnetic orders were compared without spin–orbit coupling, which is strong on Os, and can change which is lowest.", "r²SCAN+rVV10 can choose the wrong magnetic order, or give one to a crystal that really has none."], "caution": "Some of these results are doubtful; see the notes after them.", "structure": {"cell": {"a": 4.349, "b": 7.516, "c": 5.724, "beta": 108.97}, "sites": [["Ag", "1a", 0, 0, 0], ["Ag", "1b", 0, 0.0546, 0.5], ["Ag", "1c", 0.5, 0.2911, 0], ["Os", "1b", 0, 0.5588, 0.5], ["F", "2e", 0.1032, 0.3714, 0.3129], ["F", "2e", 0.1107, 0.7418, 0.3165], ["F", "2e", 0.4146, 0.5547, 0.7416], ["F", "2e", 0.4933, 0.0478, 0.249]], "relaxed_in": "r²SCAN+rVV10", "starting_structure": "a calculated one from the Alexandria database"}, "values": {"refractive_index_at_long_wavelengths": 1.9, "electronic_permittivity": 3.59, "refractive_index_at_589_nm": 2.14, "refractive_index_at_589_nm_by_polarisation": {"at 29° from a": 1.87, "at 48° from c": 2.14, "along b": 2.39}, "birefringence_at_long_wavelengths": 0.173, "birefringence_at_589_nm": 0.525, "abbe_number": null, "onset_of_direct_absorption_at_1_per_μm_eV": 1.6, "onset_above_band_gap_eV": 0.13, "onset_of_direct_absorption_at_10_per_μm_eV": 2.34, "direct_absorption_at_589_nm_per_μm": 4.0, "efficiency_of_an_ideal_solar_cell_0.5_μm_thick_by_direct_absorption_percent": 27.5}, "ground_state": {"method": "r²SCAN+rVV10", "program": "dft", "energy_above_hull_meV_per_atom": 65, "magnetic_order": "antiferromagnetic"}, "notes_on_the_results": {"notes": ["Spin–orbit coupling takes much of r²SCAN+rVV10's gap, so this spectrum, which lacks it, may be far from the real one.", "Every transition is moved up by 0.98 eV, which makes the least direct gap 1.47 eV, as in HSE06. That is also its band gap, to within 0.02 eV.", "The transition across r²SCAN+rVV10's least direct gap is weak: its Kane energy 2|p|²/m is 0.01 eV, as a mean over polarisations. No transition at that point up to 3.0 eV higher has a mean Kane energy of 1 eV.", "Some polarisation reaches 1 per μm at 1.48 eV, and each has done so by 2.11 eV. But they don't all reach it at once until 2.26 eV.", "Up to 8 eV, the mean ε₂, smoothed by 0.1 eV, has peaks of 2.4 at 2.4 eV, 0.92 at 3.3 eV, 0.86 at 4.3 eV and 3.5 at 6.8 eV.", "Light of 589 nm lies above the direct gap, so the index there is the real part of a complex one, which we haven't tested and which can change fast with the wavelength. The mean index doesn't rise from 656 nm to 486, where it is 2.06 and 1.55, so it has no Abbe number.", "Sunlight (AM1.5G) offers 30.3 mA/cm² above the band gap of 1.46 eV, of which a film 500 nm thick on a mirror, with no reflection at its front, absorbs 25.7. With only the radiative loss of a perfect absorber with that gap, a film's efficiency would be 27.5%. That is as uncertain as the absorption near the edge.", "The shift exceeds the gap that it corrects, so the strength of the absorption near the edge is uncertain. Where that absorption is strong, the index is uncertain too, even at long wavelengths. In a magnet one shift for all transitions is crude, and those within an ion's own shell, which colour many such crystals, are missing. If p, d or f levels of Os form a band edge, spin–orbit coupling mixes them, which can brighten a weak or forbidden transition, though not one that parity forbids, and can shrink the spread between polarisations.", "The remaining notes are on the crystal's structure and ground state.", "The crystal's relaxation began in space group C222 with 12 atoms in the primitive cell, and didn't keep that symmetry."]}, "run_times": {"this_property": ["HSE06 single point with band energies (24 atoms, 24 k-points, bands at 4 k-points, spin-polarised): 2.1 min on 16 vCPUs (Intel Xeon).", "r²SCAN+rVV10 single point with independent-particle optics (24 atoms, 120 k-points, 60-point k-mesh for the optics, 214 bands, k·p interpolation between the k-points, spin-polarised): 4.3 min on 16 vCPUs (Intel Xeon).", "r²SCAN+rVV10 single point with independent-particle optics (24 atoms, 120 k-points, 1 k-point for the optics, 38 empty bands, spin-polarised): 80 s on 16 vCPUs (Intel Xeon).", "Together these used 2.1 vCPU-hours."]}}